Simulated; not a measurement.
{"formula": "La3NiCu", "space_group": "C2/m", "property": "relaxed structure and formation energy", "method": {"name": "r²SCAN", "program": "dft", "known_error": "On alloys and other crystals with few anions or none in our tests, it missed measured formation enthalpies by 0.05 eV per atom and volumes by 1.5% on average. Its competing phases and elements may have used any of our builds. Put on one zero, their energies agreed within 0.13 meV per atom in nine of ten, but about one magnetic run in fifty ended in another state."}, "notes": ["A learned potential took the relaxation's first steps, and DFT finished it. No distortion of lower symmetry was looked for, except any that an order of spins or orbitals brings, so the crystal may be unstable against one.", "The hull is built from a list of measured and predicted phases of these elements, in the same method. Most of those were relaxed by a learned potential and then loosely by DFT, which in a few left the potential's cell as it was.", "In our tests the cohesive energies of 22 transition metals missed by 0.4 eV per atom on average, and a compound carries its elements' errors in proportion.", "The states at the Fermi level are averaged over about 0.1 eV.", "A label such as La1 counts that element's sites, in the structure's order.", "The formation energy is relative to double hcp La, ferromagnetic fcc Ni and fcc Cu.", "Our list of phases has no other structure of this formula, so none was compared."], "caution": "Some of these results are doubtful; see the notes after them.", "values": {"formation_energy_eV_per_atom": -0.147, "energy_above_hull_meV_per_atom": 47, "cohesive_energy_eV_per_atom": 4.22, "band_gap_eV": 0.0, "states_at_fermi_level_per_eV_per_atom": 0.95, "unenhanced_sommerfeld_coefficient_mJ_per_K2_per_mol_of_atoms": 2.25, "density_g_per_cm3": 6.61, "volume_Å3_per_atom": 27.09, "magnetic_order": "ferromagnetic", "kind_of_order_is_decided_in_this_method": false, "net_moment_μB_per_formula_unit": 0.79, "dimensions_of_bonding": 3, "is_polar": false, "nearest_neighbours_Å": {"Cu–Cu": 2.52, "Ni–Ni": 2.58, "La–Ni": 2.78}, "neighbours": {"La1": "2 Ni at 2.78 Å, 2 Cu at 2.97 Å and 9 La at 3.65 to 3.93 Å", "La2": "4 Ni (2 at 2.98 and 2 at 3.84 Å), 2 Cu at 3.05 Å and 11 La at 3.68 to 4.11 Å", "La3": "2 Ni at 2.94 Å, 2 Cu at 3.08 Å and 6 La at 3.71 to 3.87 Å", "Ni": "1 Ni at 2.58 Å and 8 La (6 at 2.78 to 2.98 and 2 at 3.84 Å)", "Cu": "1 Cu at 2.52 Å and 6 La (2 at 2.97, 2 at 3.05 and 2 at 3.08 Å)"}, "shortest_distances_of_other_pairs_Å": {"Ni–Cu": 3.89}, "lowest_mixture_of_other_formulas": [{"formula": "La7Ni3", "space_group": "P6_3mc", "share_of_atoms": 0.667, "formation_energy_eV_per_atom": -0.2, "structure_is_from": "the Materials Project"}, {"formula": "LaCu2", "space_group": "P6/mmm", "share_of_atoms": 0.2, "formation_energy_eV_per_atom": -0.195, "structure_is_from": "the Materials Project"}, {"formula": "LaCu", "space_group": "Pnma", "share_of_atoms": 0.133, "formation_energy_eV_per_atom": -0.162, "structure_is_from": "the Materials Project"}], "energy_above_that_mixture_meV_per_atom": 47}, "structure": {"cell": {"a": 11.017, "b": 6.771, "c": 7.788, "beta": 111.18}, "sites": [["La", "4i", 0.0078, 0, 0.2382], ["La", "4i", 0.3128, 0, 0.1461], ["La", "4i", 0.3145, 0, 0.6703], ["Ni", "4g", 0, 0.3096, 0], ["Cu", "4h", 0, 0.314, 0.5]], "relaxed_in": "r²SCAN", "before_relaxation": {"source": "a calculated one from the Alexandria database", "space_group": "C2/m", "cell": {"a": 10.927, "b": 6.71, "c": 7.941, "beta": 111.66}, "sites": [["La", "4i", 0.0076, 0, 0.2384], ["La", "4i", 0.3108, 0, 0.1437], ["La", "4i", 0.3107, 0, 0.6682], ["Ni", "4g", 0, 0.3092, 0], ["Cu", "4h", 0, 0.3114, 0.5]]}}, "notes_on_the_results": {"notes": ["The magnetic order is undecided, since the lowest states are too close to rank with confidence. DFT often gives a metal weak moments that the real one lacks, so this one's may not be real."]}, "run_times": {"relaxation_and_ground_state": ["The learned potential PET-OMat, first guess at the structure, which DFT may not use (10 atoms): 14 s on 4 vCPUs (AMD EPYC).", "r²SCAN single point, 2 runs (10 atoms): 19 s (144 k-points, light settings) and 48 s (45 k-points, spin-polarised) on 4 vCPUs (AMD EPYC).", "r²SCAN single point, 11 runs (10 atoms): from 17 s to 75 s (both of those: 144 k-points, spin-polarised, light settings) on 16 vCPUs, summing to 5.4 min.", "r²SCAN relaxation, 2 runs (10 atoms, 144 k-points): 27 s (6 steps) and 45 s (spin-polarised, 5 steps) on 16 vCPUs.", "r²SCAN single point with band energies (10 atoms, 360 k-points, bands at 242 k-points, spin-polarised): 1.9 min on 16 vCPUs (AMD EPYC).", "Together these used 2.3 vCPU-hours."]}}